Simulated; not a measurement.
{"formula": "MgTi2O5", "space_group": "Cmc2_1", "property": "spontaneous polarisation and its reversal", "method": {"name": "r²SCAN, by the Berry phase along a path from a relaxed non-polar structure, at 0 K", "program": "The DFT code, with our own scripts for that structure, the path, the branch and the barrier", "known_error": "In our tests on 22 ferroelectric phases, the polarisation at 0 K was typically 28% from the one measured at finite temperature and usually too high, by half or more in all five with barriers under 5 meV per atom. At worst it was 6.6 times the measured one in SrBi₂Ta₂O₉ and 3.5 times in Sn₂P₂S₆, or 1.9 and 2.3 times other published values, which we took up only after seeing those misses. No measurement tests the barrier or the field."}, "notes": ["The polarisation is the change from the reference, a non-polar structure halfway to the reversed crystal, on the one branch that the Berry phase follows over 7 points of a path from there to the crystal, which are interpolated and not relaxed. It is the charge that this route carries, and one that moves other atoms, or turns whole molecules, can give another size or the opposite sign.", "The reference was relaxed with its symmetry held, and is given with its own axes, origin and order of sites.", "The reference is the top of the path. Another route could be easier.", "The ideal field comes from the path's steepest slope of the energy against the polarisation, with the whole crystal turning over at once. Real crystals switch at far lower fields, by moving the walls between domains, if they don't break down first.", "References were sought only in the crystal's primitive cell. An antipolar order that needs a larger cell wasn't tried, and could lie far lower, even below the crystal.", "The remaining notes are on the crystal's structure and ground state.", "In a wide-gap oxide of Ti, V, Nb, Ta, Mo or W, the gap in r²SCAN is typically 0 to 15% below the measured edge of absorption, by our tests."], "caution": "Some of these results are doubtful; see the notes after them.", "structure": {"cell": {"a": 3.742, "b": 9.848, "c": 9.85}, "sites": [["Mg", "4a", 0, 0.1438, 0], ["Ti", "4a", 0, 0.1348, 0.3787], ["Ti", "4a", 0, 0.1852, 0.6824], ["O", "4a", 0, 0.043, 0.8141], ["O", "4a", 0, 0.0482, 0.5527], ["O", "4a", 0, 0.2539, 0.1974], ["O", "4a", 0, 0.2935, 0.5129], ["O", "4a", 0, 0.3186, 0.8549]], "relaxed_in": "r²SCAN", "starting_structure": "a calculated one from the Materials Project"}, "values": {"spontaneous_polarisation_μC_per_cm2": 21.4, "switching_barrier_upper_bound_meV_per_atom": 26.5, "polar_well_depth_upper_bound_meV_per_atom": 26.5, "ideal_switching_field_upper_bound_MV_per_cm": 27.8, "its_components_along_the_axes_μC_per_cm2": {"c": -21.4}, "quanta_between_branches_μC_per_cm2": {"c": 86.9}, "shifts_along_the_polarisation_Å": {"Mg": 0.36, "Ti1": 0.04, "Ti2": 0.07, "O1": -0.27, "O2": -0.16, "O3": 0.09, "O4": 0.23, "O5": 0.11}, "reference_band_gap_eV": 3.21, "reference_energy_above_the_crystal_meV_per_atom": 26.5, "reference_structure": {"space_group": "Cmcm", "cell": {"a": 3.752, "b": 9.848, "c": 9.996}, "sites": [["Mg", "4c", 0, 0.1464, 0.25], ["Ti", "8f", 0, 0.1603, 0.5967], ["O", "4a", 0, 0, 0], ["O", "4c", 0, 0.7024, 0.25], ["O", "4c", 0, 0.9505, 0.25], ["O", "8f", 0, 0.2835, 0.0797]]}}, "ground_state": {"method": "r²SCAN", "program": "dft", "energy_above_hull_meV_per_atom": 23, "magnetic_order": "none"}, "notes_on_the_results": {"notes": ["The shifts of the crystal's sites run from the reference to the crystal, and are measured from the mean of the O atoms. The largest shift in any direction is 0.50 Å, of O.", "The path has a gap at every point that was calculated.", "The search went on to far references, which take a large shear, or a shift of over 1.2 Å for some atom or 0.56 Å as a root mean square. Their paths' values are printed only for comparison, since a real crystal may well not switch by so long a route.", "A far one, in space group P-1, lies 189 meV per atom above the crystal. Its unrelaxed path's barrier is 491 meV per atom, and it carries 21.4 μC/cm².", "A far one, in space group C2/m, lies 248 meV per atom above the crystal. Its unrelaxed path's barrier is 875 meV per atom, and it carries 21.4 μC/cm².", "The remaining notes are on the crystal's structure and ground state.", "The crystal lies 23 meV per atom above another structure of this formula, one from the Materials Project in space group Cmcm."]}, "run_times": {"this_property": ["r²SCAN relaxation (16 atoms, 48 k-points, 6 steps): 24 s on 4 vCPUs (Intel Xeon).", "r²SCAN relaxation, 5 runs (16 atoms): from 7 s (48 k-points, 2 steps) to 20 s (60 k-points, 11 steps) on 16 vCPUs, summing to 66 s.", "r²SCAN single point (16 atoms, 240 k-points): 30 s on 4 vCPUs (Intel Xeon).", "r²SCAN single point (16 atoms, 216 k-points): 10 s on 16 vCPUs (Intel Xeon).", "r²SCAN single point with band energies, 4 runs (16 atoms): from 6 s (48 k-points, bands at 197 k-points) to 14 s (60 k-points, bands at 197 k-points) on 16 vCPUs, summing to 37 s.", "r²SCAN single point with band energies, 3 runs (16 atoms): from 14 s (48 k-points, bands at 20 k-points) to 28 s (60 k-points, bands at 30 k-points) on 4 vCPUs (Intel Xeon), summing to 61 s.", "r²SCAN single point with Berry-phase polarisation, 8 runs (16 atoms): from 15 s (147 k-points) to 49 s (324 k-points) on 4 vCPUs (Intel Xeon), summing to 3.3 min.", "r²SCAN single point with Berry-phase polarisation, 20 runs (16 atoms, 324 k-points): 10 to 46 s each on 16 vCPUs, summing to 8.9 min.", "The learned potential PET-OMat, screening of polarisation-switching paths (16 atoms, 2 paths): 23 s on 4 vCPUs (AMD EPYC).", "Together these used 3.3 vCPU-hours."]}}